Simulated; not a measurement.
{"formula": "Pt2In2O7", "space_group": "Fd-3m", "property": "infrared spectrum", "method": {"name": "r²SCAN, from the harmonic vibrations at Γ and the Born charges", "program": "dft", "known_error": "In our tests of r²SCAN on 200 measured infrared and Raman lines of 41 crystals, half of the frequencies were within 1.6% and nine in ten within 7%, soft ones worst, but no intensity was compared with a measurement."}, "notes": ["By symmetry, the optical modes are A1g + Eg + 4T2g, seen in Raman spectra alone; 7T1u, seen in infrared spectra alone; and 3A2u + 3Eu + 2T1g + 4T2u, seen in neither.", "Only a few kinds of bond are examined in naming a mode's motion, so it may also stretch others.", "The lines are at their harmonic, transverse frequencies. Stability away from Γ wasn't calculated. Intensities are areas, averaged over directions and for a mole of the formula as it's written. A relative one has the largest as 100, and is null where symmetry forbids the line. Only the main shares of the kinetic energy are given.", "The values leave out spin–orbit coupling.", "The remaining notes are on the crystal's structure and ground state.", "In our tests on compounds of Rh, Ir, Pd, Pt or Au with oxygen or a halogen, the gap in r²SCAN was typically 30 to 50% narrower than HSE06's, which may itself be too wide.", "With spin–orbit coupling a gap in r²SCAN is usually too narrow, so it needn't be nearer the real one than the gap without."], "structure": {"origin_choice": 2, "cell": {"a": 9.993}, "sites": [["Pt", "16c", 0, 0, 0], ["In", "16d", 0.5, 0.5, 0.5], ["O", "8b", 0.375, 0.375, 0.375], ["O", "48f", 0.3426, 0.125, 0.125]], "relaxed_in": "r²SCAN", "starting_structure": "a calculated one from the Materials Project"}, "values": {"infrared_active_lines": 7, "strongest_line_cm-1": 678, "its_intensity_km_per_mol": 2621, "total_intensity_km_per_mol": 5283, "highest_polar_longitudinal_frequency_cm-1": 723, "lines": [{"frequency_cm-1": 101, "symmetry": "T2u", "relative_intensity": null, "raman_active": false, "kinetic_energy": "In 99%"}, {"frequency_cm-1": 118, "symmetry": "Eu", "relative_intensity": null, "raman_active": false, "kinetic_energy": "In 69%, Pt 27%"}, {"frequency_cm-1": 127, "symmetry": "T1u", "relative_intensity": 16, "raman_active": false, "kinetic_energy": "In 57%, Pt 37%"}, {"frequency_cm-1": 156, "symmetry": "T1u", "relative_intensity": 4, "raman_active": false, "kinetic_energy": "In 82%"}, {"frequency_cm-1": 191, "symmetry": "T2u", "relative_intensity": null, "raman_active": false, "kinetic_energy": "Pt 93%"}, {"frequency_cm-1": 217, "symmetry": "T1u", "relative_intensity": 1, "raman_active": false, "kinetic_energy": "Pt 71%, In 21%"}, {"frequency_cm-1": 218, "symmetry": "Eu", "relative_intensity": null, "raman_active": false, "kinetic_energy": "Pt 59%, In 31%"}, {"frequency_cm-1": 241, "symmetry": "A2u", "relative_intensity": null, "raman_active": false, "kinetic_energy": "Pt 72%, In 25%"}, {"frequency_cm-1": 252, "symmetry": "T1g", "relative_intensity": null, "raman_active": false, "kinetic_energy": "O 100%"}, {"frequency_cm-1": 278, "symmetry": "A2u", "relative_intensity": null, "raman_active": false, "kinetic_energy": "In 74%, Pt 26%"}, {"frequency_cm-1": 352, "symmetry": "T2g", "relative_intensity": null, "raman_active": true, "kinetic_energy": "O 100%"}, {"frequency_cm-1": 362, "symmetry": "T1u", "relative_intensity": 6, "raman_active": false, "kinetic_energy": "O 94%"}, {"frequency_cm-1": 414, "symmetry": "T2g", "relative_intensity": null, "raman_active": true, "kinetic_energy": "O 100%"}, {"frequency_cm-1": 436, "symmetry": "T2u", "relative_intensity": null, "raman_active": false, "kinetic_energy": "O 97%"}, {"frequency_cm-1": 450, "symmetry": "T1u", "relative_intensity": 58, "raman_active": false, "kinetic_energy": "O 90%"}, {"frequency_cm-1": 465, "symmetry": "Eg", "relative_intensity": null, "raman_active": true, "kinetic_energy": "O 100%"}, {"frequency_cm-1": 507, "symmetry": "A1g", "relative_intensity": null, "raman_active": true, "kinetic_energy": "O 100%"}, {"frequency_cm-1": 529, "symmetry": "T2g", "relative_intensity": null, "raman_active": true, "kinetic_energy": "O 100%"}, {"frequency_cm-1": 529, "symmetry": "A2u", "relative_intensity": null, "raman_active": false, "kinetic_energy": "O 97%"}, {"frequency_cm-1": 587, "symmetry": "T1u", "relative_intensity": 17, "raman_active": false, "kinetic_energy": "O 90%"}, {"frequency_cm-1": 591, "symmetry": "Eu", "relative_intensity": null, "raman_active": false, "kinetic_energy": "O 87%", "motion": "stretches Pt–O"}, {"frequency_cm-1": 678, "symmetry": "T1u", "relative_intensity": 100, "raman_active": false, "kinetic_energy": "O 94%", "motion": "stretches Pt–O"}, {"frequency_cm-1": 703, "symmetry": "T1g", "relative_intensity": null, "raman_active": false, "kinetic_energy": "O 100%", "motion": "stretches Pt–O"}, {"frequency_cm-1": 710, "symmetry": "T2u", "relative_intensity": null, "raman_active": false, "kinetic_energy": "O 96%", "motion": "stretches Pt–O"}, {"frequency_cm-1": 748, "symmetry": "T2g", "relative_intensity": null, "raman_active": true, "kinetic_energy": "O 100%", "motion": "stretches Pt–O"}]}, "ground_state": {"method": "r²SCAN", "program": "dft", "energy_above_hull_meV_per_atom": 0, "magnetic_order": "none"}, "notes_on_the_results": {"notes": ["The Born charges, as means over directions and each element's atoms, are 2.29 for Pt, 3.56 for In and −1.67 for O. A line's dipole needn't follow from the mean Born charges, since their principal values run from 0.72 to 3.07 for Pt and from −2.78 to −0.90 for O. A flat surface's strongest phonon polariton, at which the permittivity is −1, lies at 717 cm⁻¹."]}, "run_times": {"this_property": ["r²SCAN DFPT Γ-point phonons, permittivity and Born charges with their ground state (22 atoms, 4×4×4 k-mesh, further k-points of its own for the field's response): 10 min on 4 vCPUs (AMD EPYC 7R43)."]}}